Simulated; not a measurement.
{"formula": "Ca2Ni2Rh", "space_group": "Immm", "property": "relaxed structure and formation energy", "method": {"name": "r²SCAN", "program": "dft", "known_error": "On alloys and other crystals with few anions or none in our tests, it missed measured formation enthalpies by 0.05 eV per atom and volumes by 1.5% on average. Its competing phases and elements may have used one too. Put on one zero, their energies agreed within 0.13 meV per atom in nine of ten, but about one magnetic run in fifty ended in another state."}, "notes": ["A learned potential took the relaxation's first steps, and DFT finished it. No distortion of lower symmetry was looked for, except any that an order of spins or orbitals brings, so the crystal may be unstable against one.", "The hull is built from a list of measured and predicted phases of these elements, in the same method. Most of those were relaxed by a learned potential and then loosely by DFT, which in a few left the potential's cell as it was.", "In our tests the cohesive energies of 22 transition metals missed by 0.4 eV per atom on average, and a compound carries its elements' errors in proportion.", "The states at the Fermi level are averaged over about 0.1 eV.", "The formation energy is relative to fcc Ca, ferromagnetic fcc Ni and fcc Rh.", "Our list of phases has no other structure of this formula, so none was compared."], "structure": {"cell": {"a": 4.298, "b": 4.857, "c": 8.779}, "sites": [["Ca", "4i", 0, 0, 0.3034], ["Ni", "4g", 0, 0.2515, 0], ["Rh", "2b", 0, 0.5, 0.5]], "relaxed_in": "r²SCAN", "before_relaxation": {"source": "a calculated one from the Alexandria database", "space_group": "Immm", "cell": {"a": 4.346, "b": 4.926, "c": 8.806}, "sites": [["Ca", "4i", 0, 0, 0.3025], ["Ni", "4g", 0, 0.2532, 0], ["Rh", "2b", 0, 0.5, 0.5]]}}, "values": {"formation_energy_eV_per_atom": -0.237, "energy_above_hull_meV_per_atom": 29, "cohesive_energy_eV_per_atom": 4.02, "band_gap_eV": 0.0, "states_at_fermi_level_per_eV_per_atom": 0.42, "unenhanced_sommerfeld_coefficient_mJ_per_K2_per_mol_of_atoms": 1.0, "density_g_per_cm3": 5.44, "volume_Å3_per_atom": 18.33, "magnetic_order": "none", "dimensions_of_bonding": 3, "is_polar": false, "nearest_neighbours_Å": {"Ni–Ni": 2.41, "Ni–Rh": 2.47, "Ca–Ni": 2.93}, "neighbours": {"Ca": "6 Ni (2 at 2.93 and 4 at 3.01 Å), 4 Rh (2 at 2.98 and 2 at 3.42 Å) and 5 Ca (4 at 3.38 and 1 at 3.45 Å)", "Ni": "2 Ni at 2.41 and 2.44 Å, 2 Rh at 2.47 Å and 6 Ca (2 at 2.93 and 4 at 3.01 Å)", "Rh": "4 Ni at 2.47 Å and 8 Ca (4 at 2.98 and 4 at 3.42 Å) [distorted icosahedron]"}, "lowest_mixture_of_other_formulas": [{"formula": "Ca2Ni3Rh", "space_group": "R-3m", "share_of_atoms": 0.75, "formation_energy_eV_per_atom": -0.242, "structure_is_from": "Alexandria"}, {"formula": "Ca5Rh2", "space_group": "C2/c", "share_of_atoms": 0.175, "formation_energy_eV_per_atom": -0.333, "structure_is_from": "Alexandria"}, {"formula": "CaNiRh", "space_group": "P4_122", "share_of_atoms": 0.075, "formation_energy_eV_per_atom": -0.345, "structure_is_from": "our own calculations"}], "energy_above_that_mixture_meV_per_atom": 29}, "notes_on_the_results": {"notes": ["The relaxed crystal is itself among the listed phases, one from Alexandria.", "No lower state came from starting with parallel or opposed spins."]}, "run_times": {"relaxation_and_ground_state": ["The learned potential PET-OMat, first guess at the structure, which DFT may not use (5 atoms): 8 s on 4 vCPUs (AMD EPYC).", "r²SCAN single point, 10 runs: from 7 s (5 atoms, 432 k-points, light settings) to 24 s (10 atoms, 196 k-points, spin-polarised, light settings) on 4 vCPUs (AMD EPYC), summing to 2.4 min.", "r²SCAN single point, 2 runs (10 atoms, 216 k-points, spin-polarised, light settings): 7 to 14 s each on 16 vCPUs (AMD EPYC).", "r²SCAN relaxation (5 atoms, 432 k-points, 5 steps): 18 s on 4 vCPUs (AMD EPYC).", "r²SCAN single point with band energies (5 atoms, 576 k-points, bands at 369 k-points): 33 s on 4 vCPUs (AMD EPYC).", "Together these used 19 vCPU-minutes."]}}